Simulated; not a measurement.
{"formula": "Cu2MgSiSe2S2", "space_group": "C2", "property": "shifts of the vibrations at Γ with pressure", "method": {"name": "harmonic modes at Γ, from force constants by perturbation theory in r²SCAN, in cells with 2% less and more volume, with the shape and atoms relaxed", "program": "The DFT code, with our own scripts for the modes and their slopes", "known_error": "In our tests on 14 insulators without moments, half of 62 measured slopes, all under 10 cm⁻¹ per GPa, were met within 0.4, and nine in ten within 1.1."}, "notes": ["A Grüneisen parameter is −d ln ν/d ln V, and a slope is that times the frequency over the bulk modulus, both at zero pressure and 0 K.", "In our tests, two codes' Grüneisen parameters differed by up to 0.15 for lines above 170 cm⁻¹, and mostly by up to 0.4 for those from 90 to 150, and none under 90 was compared. For a line near 90 cm⁻¹ that pressure softens fast, they were −5.9 and −4.4.", "Polar modes are taken at their transverse frequencies.", "The cell's angles change too, so the axes' changes needn't add up to the volume's.", "The remaining notes are on the crystal's structure and ground state.", "r²SCAN puts Cu's and Ag's filled d levels too high, so such a compound's gap is typically 0.6 to 1.1 eV too narrow, and can close."], "structure": {"cell": {"a": 11.84, "b": 5.529, "c": 5.541, "beta": 117.09}, "sites": [["Cu", "4c", 0.2504, 0, 0.2787], ["Mg", "2a", 0, 0.5118, 0], ["Si", "2b", 0, 0.9853, 0.5], ["Se", "4c", 0.1303, 0.2221, 0.8578], ["S", "4c", 0.1239, 0.7693, 0.3985]], "relaxed_in": "r²SCAN", "starting_structure": "a calculated one from the Open Quantum Materials Database"}, "values": {"highest_mode_slope_cm-1_per_GPa": 7.9, "highest_mode_gruneisen_parameter": 1.19, "least_gruneisen_parameter_of_modes_from_50_cm-1": -1.4, "modes": [{"frequency_cm-1": 73, "symmetry": "A", "allowed_in": "Raman and infrared", "gruneisen_parameter": -1.2, "slope_cm-1_per_GPa": -1.2, "kinetic_energy_and_motion": "Cu 43%, Se 36%"}, {"frequency_cm-1": 75, "symmetry": "B", "allowed_in": "Raman and infrared", "gruneisen_parameter": -1.4, "slope_cm-1_per_GPa": -1.4, "kinetic_energy_and_motion": "Se 35%, Cu 35%"}, {"frequency_cm-1": 79, "symmetry": "A", "allowed_in": "Raman and infrared", "gruneisen_parameter": 0.3, "slope_cm-1_per_GPa": 0.4, "kinetic_energy_and_motion": "Cu 77%"}, {"frequency_cm-1": 108, "symmetry": "A", "allowed_in": "Raman and infrared", "gruneisen_parameter": 1.2, "slope_cm-1_per_GPa": 1.7, "kinetic_energy_and_motion": "Cu 75%"}, {"frequency_cm-1": 108, "symmetry": "B", "allowed_in": "Raman and infrared", "gruneisen_parameter": 1.2, "slope_cm-1_per_GPa": 1.7, "kinetic_energy_and_motion": "Cu 76%"}, {"frequency_cm-1": 136, "symmetry": "B", "allowed_in": "Raman and infrared", "gruneisen_parameter": 1.2, "slope_cm-1_per_GPa": 2.1, "kinetic_energy_and_motion": "Cu 40%, Mg 26%, Se 18%"}, {"frequency_cm-1": 151, "symmetry": "B", "allowed_in": "Raman and infrared", "gruneisen_parameter": 1.1, "slope_cm-1_per_GPa": 2.2, "kinetic_energy_and_motion": "Se 31%, Cu 26%, Mg 20%"}, {"frequency_cm-1": 177, "symmetry": "A", "allowed_in": "Raman and infrared", "gruneisen_parameter": 2.09, "slope_cm-1_per_GPa": 5.0, "kinetic_energy_and_motion": "Se 59%, Cu 35%"}, {"frequency_cm-1": 181, "symmetry": "B", "allowed_in": "Raman and infrared", "gruneisen_parameter": 2.35, "slope_cm-1_per_GPa": 5.8, "kinetic_energy_and_motion": "Se 66%, Cu 29%"}, {"frequency_cm-1": 193, "symmetry": "A", "allowed_in": "Raman and infrared", "gruneisen_parameter": 1.98, "slope_cm-1_per_GPa": 5.2, "kinetic_energy_and_motion": "Se 75%, Cu 21%"}, {"frequency_cm-1": 220, "symmetry": "B", "allowed_in": "Raman and infrared", "gruneisen_parameter": 1.59, "slope_cm-1_per_GPa": 4.8, "kinetic_energy_and_motion": "S 44%, Cu 22%; stretches Cu–S"}, {"frequency_cm-1": 235, "symmetry": "A", "allowed_in": "Raman and infrared", "gruneisen_parameter": 1.2, "slope_cm-1_per_GPa": 3.9, "kinetic_energy_and_motion": "Se 36%, S 32%, Mg 30%"}, {"frequency_cm-1": 271, "symmetry": "B", "allowed_in": "Raman and infrared", "gruneisen_parameter": 1.69, "slope_cm-1_per_GPa": 6.2, "kinetic_energy_and_motion": "Mg 42%, S 37%, Se 15%"}, {"frequency_cm-1": 275, "symmetry": "B", "allowed_in": "Raman and infrared", "gruneisen_parameter": 1.84, "slope_cm-1_per_GPa": 6.9, "kinetic_energy_and_motion": "S 51%, Mg 30%; stretches Cu–S"}, {"frequency_cm-1": 287, "symmetry": "A", "allowed_in": "Raman and infrared", "gruneisen_parameter": 1.75, "slope_cm-1_per_GPa": 6.9, "kinetic_energy_and_motion": "S 67%, Se 17%; stretches Cu–S"}, {"frequency_cm-1": 305, "symmetry": "A", "allowed_in": "Raman and infrared", "gruneisen_parameter": 1.29, "slope_cm-1_per_GPa": 5.3, "kinetic_energy_and_motion": "S 71%; stretches Cu–S"}, {"frequency_cm-1": 314, "symmetry": "A", "allowed_in": "Raman and infrared", "gruneisen_parameter": 1.74, "slope_cm-1_per_GPa": 7.5, "kinetic_energy_and_motion": "S 49%, Mg 44%"}, {"frequency_cm-1": 340, "symmetry": "B", "allowed_in": "Raman and infrared", "gruneisen_parameter": 1.73, "slope_cm-1_per_GPa": 8.0, "kinetic_energy_and_motion": "S 47%, Mg 45%"}, {"frequency_cm-1": 410, "symmetry": "B", "allowed_in": "Raman and infrared", "gruneisen_parameter": 0.94, "slope_cm-1_per_GPa": 5.2, "kinetic_energy_and_motion": "Si 80%"}, {"frequency_cm-1": 448, "symmetry": "A", "allowed_in": "Raman and infrared", "gruneisen_parameter": 1.21, "slope_cm-1_per_GPa": 7.4, "kinetic_energy_and_motion": "Si 58%, S 39%; stretches Si–S"}, {"frequency_cm-1": 484, "symmetry": "B", "allowed_in": "Raman and infrared", "gruneisen_parameter": 1.19, "slope_cm-1_per_GPa": 7.9, "kinetic_energy_and_motion": "Si 62%, S 38%; stretches Si–S"}], "bulk_modulus_GPa": 73, "percent_change_of_axes_for_1_percent_of_volume": {"a": 0.39, "b": 0.28, "c": 0.3}}, "ground_state": {"method": "r²SCAN", "program": "dft", "energy_above_hull_meV_per_atom": 22, "magnetic_order": "none"}, "notes_on_the_results": {"notes": ["A separate calculation of its harmonic spectrum, by frozen waves, found no imaginary mode at its own wavevectors."]}, "run_times": {"this_property": ["r²SCAN relaxation in a fixed cell, 7 runs (8 atoms, 245 k-points): from 11 s (2 steps) to 23 s (4 steps) on 16 vCPUs (AMD EPYC), summing to 2.0 min.", "r²SCAN DFPT Γ-point phonons with their ground state, 3 runs (8 atoms, 96 k-points): 19 to 42 s each on 16 vCPUs, summing to 81 s.", "Together these used 54 vCPU-minutes."]}}